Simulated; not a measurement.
{"formula": "Sc6ZnBi2", "space_group": "P-62m", "property": "electric field gradients and quadrupole couplings", "method": {"name": "r²SCAN", "program": "dft", "known_error": "In our tests on 74 crystals, none a known magnet or with a U, 83 quadrupole couplings lay typically 10% from the measured ones, but small ones can be far off, and in four salts with nearly degenerate d orbitals Fe's Mössbauer splittings were mostly 1.6 to 3 times too large."}, "notes": ["The gradients are for atoms at rest. Vzz is the tensor's principal value of largest size. A coupling is the size of eQVzz/h, for the isotope's tabulated quadrupole moment Q (Stone, IAEA, INDC(NDS)-0833, 2021, and for Bi arXiv:2503.19488). A site's number counts its element's sites in the structure's order. The gradients are calculated with harder PAW data than usual, which can change the gradients at elements other than Bi by about a tenth.", "Spin–orbit coupling is left out, which can move the gradients at and beside Bi. In our tests it moved some heavy elements' by next to nothing, and Bi's in Bi₂Se₃ by over half.", "The gradients are those of the magnetic state, whose order, uneven filling of the orbitals or slight distortion can give a site a gradient or an asymmetry that the structure's symmetry forbids. Where it makes a site's atoms differ, the largest is given. An NQR line leaves out the hyperfine field of that order, which would split it.", "The remaining notes are on the crystal's structure and ground state.", "r²SCAN can give a metal moments that are too large, or that the real one lacks, and can choose the wrong order."], "caution": "Some of these results are doubtful; see the notes after them.", "structure": {"cell": {"a": 7.714, "c": 4.153}, "sites": [["Sc", "3f", 0.3992, 0, 0], ["Sc", "3g", 0.7646, 0, 0.5], ["Zn", "1a", 0, 0, 0], ["Bi", "2d", "1/3", "2/3", 0.5]], "relaxed_in": "r²SCAN", "starting_structure": "a calculated one from the Alexandria database"}, "values": {"sites": {"Sc1": {"Vzz_1e21_V_per_m2": -2.33, "asymmetry": 0.63, "isotope": "45Sc", "quadrupole_coupling_size_MHz": 12.4, "highest_NQR_line_MHz": 2.55}, "Sc2": {"Vzz_1e21_V_per_m2": 1.55, "asymmetry": 0.46, "isotope": "45Sc", "quadrupole_coupling_size_MHz": 8.27, "highest_NQR_line_MHz": 1.73}, "Zn": {"Vzz_1e21_V_per_m2": -3.48, "asymmetry": 0.0, "isotope": "67Zn", "quadrupole_coupling_size_MHz": 10.3, "highest_NQR_line_MHz": 3.08}, "Bi": {"Vzz_1e21_V_per_m2": 3.74, "asymmetry": 0.0, "Vzz_axis": "along c", "isotope": "209Bi", "quadrupole_coupling_size_MHz": 38.1, "highest_NQR_line_MHz": 6.36}}}, "ground_state": {"method": "r²SCAN", "program": "dft", "energy_above_hull_meV_per_atom": 13, "magnetic_order": "ferromagnetic"}, "notes_on_the_results": {"notes": ["By Löwdin's projections, Bi's p orbital along the axis of Vzz holds 1.38 electrons, and the two across it 1.39 each on average. These counts move charge from anions to cations, so they compare only between sites with like neighbours, and to about 0.03 electron. In our tests an imbalance of under 0.2 electron followed the gradient poorly.", "At Sc1, Sc2 and Zn, a coarser mesh of k-points may change the gradient by up to a quarter, or by 0.04 × 10²¹ V/m² where it is small."]}, "run_times": {"this_property": ["r²SCAN single point with electric field gradients, 2 runs (9 atoms, spin-polarised, 800 eV cutoff): 2.2 min (1,215 k-points) and 4.4 min (2,420 k-points) on 16 vCPUs (AMD EPYC).", "r²SCAN single point (9 atoms, 588 k-points, spin-polarised): 3.2 min on 4 vCPUs (AMD EPYC).", "Together these used 2.0 vCPU-hours."]}}